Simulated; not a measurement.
{"formula": "TlHgIrCl6", "space_group": "P312", "property": "orbital make-up of the electronic states", "method": {"name": "r²SCAN+rVV10, with Löwdin's projections of the states", "program": "our DFT code", "known_error": "In our tests on 61 crystals, our DFT code and VASP agreed within 0.05 eV on a centre and 1 point on a share nine times in ten, but another choice of orbitals often changes a share by 10 to 60% of itself, and typically moves a centre by 0.1 eV, or by 0.3 for an early metal's d and 0.7 for a metal's p."}, "notes": ["Our DFT code projects the states on free atoms' orbitals, made orthogonal by Löwdin's method, and our own script averages over energy, so counts and shares are approximate.", "A shell's centre is the mean energy of the middle 80% of its filled states, over all its element's atoms, and its marks are the means around their 10% and 90% points. Its count includes its share of the bonds, so a formally empty shell has one too.", "Energies are from the valence-band top, and states are counted down to −12 eV, or −17 for Tl 6s, Tl 6p, Hg 5d and Cl 3p. A shell may have gaps between its marks, so its centre is a mean and needn't be a level. Weight in a distant band can pull a mark far out, and the centre too.", "The shares of the highest filled and the lowest empty state are means over any states that are degenerate with them. Those within 0.3 eV can differ, since a flatter band nearby can outweigh that state.", "The rest of the states lies in shells that aren't named, such as most elements' outer s, or in no orbital, as between the atoms. Most metals' empty p shells aren't projected on, so their neighbours' counts and shares take in part of that weight.", "These states are calculated without spin–orbit coupling, which would split Hg 5d, Ir 5d and Tl 6p.", "The remaining notes are on the crystal's structure and ground state.", "In our tests on compounds of Rh, Ir, Pd, Pt or Au with oxygen or a halogen, the gap in r²SCAN+rVV10 was typically 30 to 50% narrower than HSE06's, which may itself be too wide.", "With spin–orbit coupling a gap in r²SCAN+rVV10 is usually too narrow, so it needn't be nearer the real one than the gap without."], "values": {"filled_shells": {"Tl 6s": {"electrons_per_atom": 2.0, "centre_eV": -3.7, "lower_mark_eV": -5.9, "upper_mark_eV": -1.1}, "Tl 6p": {"electrons_per_atom": 0.7, "centre_eV": null, "lower_mark_eV": null, "upper_mark_eV": -1.0}, "Hg 5d": {"electrons_per_atom": 10.0, "centre_eV": -6.08, "lower_mark_eV": -6.5, "upper_mark_eV": -4.0}, "Ir 5d": {"electrons_per_atom": 7.4, "centre_eV": -2.37, "lower_mark_eV": -5.3, "upper_mark_eV": -0.2}, "Cl 3p": {"electrons_per_atom": 5.4, "centre_eV": -3.18, "lower_mark_eV": -5.6, "upper_mark_eV": -1.2}}, "shares_within_0.3_eV_of_the_valence_band_top_percent": {"Ir 5d": 57, "Cl 3p": 37, "Tl 6s": 2, "Tl 6p": 1, "Hg 5d": 1, "the rest": 1}, "shares_within_0.3_eV_of_the_conduction_band_bottom_percent": {"Ir 5d": 31, "Cl 3p": 24, "Tl 6p": 18, "the rest": 27}, "shares_of_the_highest_filled_state_percent": {"Ir 5d": 52, "Cl 3p": 38, "Tl 6s": 8, "Hg 5d": 1, "the rest": 1}, "shares_of_the_lowest_empty_state_percent": {"Ir 5d": 30, "Tl 6p": 22, "Cl 3p": 20, "the rest": 27}}, "structure": {"cell": {"a": 6.632, "c": 6.64}, "sites": [["Tl", "1a", 0, 0, 0], ["Hg", "1d", "1/3", "2/3", 0.5], ["Ir", "1f", "2/3", "1/3", 0.5], ["Cl", "6l", 0.3846, 0.0401, 0.7046]], "relaxed_in": "r²SCAN+rVV10", "starting_structure": "a calculated one from the Alexandria database"}, "ground_state": {"method": "r²SCAN+rVV10", "program": "our DFT code", "energy_above_hull_meV_per_atom": 34, "magnetic_order": "none"}, "notes_on_the_results": {"notes": ["Part of Tl 6p lies far down, among the s bands, which pull its lower mark down to −15.6 eV, and can pull its centre too, which comes out at −6.31 eV, so neither is given as a value."]}, "run_times": {"this_property": ["Our DFT code, r²SCAN+rVV10 single point with density of states (9 atoms, 100 k-points, 900-point k-mesh for the density of states): 32 s on 16 vCPUs (Intel Xeon)."]}}